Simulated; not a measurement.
{"step": "dmap* → CH3N(CH3)CH2C(CH3)O* + H*", "abbreviations": {"dmap": "1-dimethylamino-2-propoxide, C5H12NO"}, "face": "NiSi₂(111)", "about": "Part of a network of reactions for the thermal atomic layer deposition of NiSi2 on itself. The slab was cut from the crystal at rev-vdW-DF2's lattice (a = 5.437 Å), and is 10.9 Å thick, with its lowest 50% of atoms held and Si outermost. In rev-vdW-DF2 it had the lowest surface energy of 18 endings of 9 low-index faces that aren't polar, each in its smallest cell, at chemical potentials midway between those of the film's equilibria with its two neighbouring solids. In rev-vdW-DF2's tests of this slab with Cl, CO and an adatom, a finer k-mesh than the energies' moved an energy of adsorption by up to 0.02 eV (2.5%), a wider cell (where the site was the same) by 0.009 eV (1.1%), and more held layers by 0.01 eV (1.2%), where the percentages are of those energies' mean size.", "method": "Plane-wave PAW DFT in our DFT code. rev-vdW-DF2 made the structures and vibrations, from starts that learned potentials proposed, and r²SCAN+rVV10, optB88-vdW and RPBE are single points on those structures. optB88-vdW is close kin to rev-vdW-DF2, so their agreement shows little, and RPBE has no dispersion, so it binds large fragments too weakly. A star marks what is adsorbed. Each fragment is alone in its cell on a clean face, where a film that grows is crowded and rough. Energies are electronic, with no zero-point energy unless they say so. The slab is Ni36Si72, with its lowest 54 atoms held, in a cell of 1.15 nm² by 30 Å, with a dipole correction. Its k-mesh is 2×2 shifted for structures and 3×3 shifted for energies, which are extrapolated from a Gaussian smearing of 0.2 eV. Each energy had a search for lower electronic states. rev-vdW-DF2's also tested for a magnet, and the other methods have spin only where it found one. Wavenumbers are with the slab held still, so by the reduced mass the stretch of a bond to one of its atoms is too low, by up to about half where that atom is much the lighter. Reactants and products are each at their lowest found, and apart, from runs that aren't among those timed here. Atoms count as bonded within 1.22 times the sum of their covalent radii plus 0.1 Å, and hollows of different stacking aren't told apart.", "search": "The learned potential PET-MAD began 18 scans and 40 guesses with the bonds half made, and refined the lowest, which it also tried at 24 other places. Another learned potential climbed from 32 copies of the lowest tops. DFT tried 4 of the lowest paths, and a lower one may exist. Moves between sites and conformers are taken to be faster than the step. One calculator jumped between all these structures, which is the likely cause of any warning on its trajectory's energy.", "known_errors": ["Against 15 barriers of small molecules on Ru, Rh, Ir and NiAl, derived from measurements (three are those of functionals that match molecular beams, one of them RPBE), the mean absolute error was 0.41 eV (46% of the mean size) in rev-vdW-DF2, 0.50 (55%) in r²SCAN+rVV10, 0.35 (39%) in optB88-vdW and 0.16 (18%) in RPBE. On average rev-vdW-DF2 put the 7 from the gas 0.56 eV (77%) too low, the 5 splittings on the surface 0.29 eV (31%) too low and the 3 recombinations 0.28 eV (22%) too high. In rev-vdW-DF2, 29 differences between them of over 0.2 eV (0.87 on average) were 58% off, and 86% had the right sign. So rev-vdW-DF2 missed our pass mark (0.2 eV and 25%, with differences under 50% off and 85% right in sign). RPBE met it. Trends between faces are barely tested. No measured case had a halogen, a precursor or a large ligand, or was on Mo or a silicide.", "A random 162 steps were searched again on PET-MAD alone, about three times as hard and from another seed. In rev-vdW-DF2 its top was over 0.1 eV lower (about 14% of a typical barrier) in 24, and that much higher in 11. Only 10 of the lower ones were converged saddles that lead to the products, and those were at most 0.5 eV lower.", "As a test of the program alone, VASP made r²SCAN+rVV10 single points on the same structures for 1099 steps of smaller fragments without spin. Its barriers differed from our DFT code's by a mean 0.004 eV (0.6% of their mean size), and by at most 0.03."], "outcome": "The top is a saddle that was converged on DFT's forces, with a negative curvature along its mode. DFT relaxations from its two sides gave the structures before and after it. Those could stop at 0.05 eV/Å, so either may be a shelf and no true minimum.", "top_above_the_reactants_eV": {"rev-vdW-DF2": 1.6, "r²SCAN+rVV10": 1.58, "optB88-vdW": 1.58, "RPBE": 1.6, "range": "0.02 eV, 1% of their mean size (0.02 eV without RPBE)"}, "reaction_energy_eV": {"rev-vdW-DF2": 0.61, "r²SCAN+rVV10": 0.63, "optB88-vdW": 0.57, "RPBE": 0.76, "range": "0.19 eV, 30% of their mean size (0.06 eV without RPBE)", "signs": "agree"}, "rates": {"about": "By transition-state theory, at kT/h over the highest in free energy of the top and the two sides, with no tunnelling, diffusion or count of equivalent paths. Where two fragments meet, a constant is per site, and is to be multiplied by both coverages. The adsorbate's atoms vibrate harmonically on a rigid slab, with imaginary modes and those under 50 cm⁻¹ raised to that, which understates the entropy of what is loosely bound.", "°C": [200, 300, 400], "forward": {"rev-vdW-DF2_zero_point_change_to_the_top_eV": -0.21, "rev-vdW-DF2_prefactor_over_the_top_at_300_°C_per_s": "1.0e+13", "log10_rate_constant_per_s": {"rev-vdW-DF2": [-1.9, 0.8, 2.7], "r²SCAN+rVV10": [-1.7, 0.9, 2.8], "optB88-vdW": [-1.8, 0.9, 2.8], "RPBE": [-1.9, 0.8, 2.7], "range": [0.2, 0.1, 0.1], "range_without_RPBE": [0.2, 0.1, 0.1]}}, "backward": {"rev-vdW-DF2_zero_point_change_to_the_top_eV": -0.07, "rev-vdW-DF2_prefactor_over_the_top_at_300_°C_per_s": "3.8e+13", "log10_rate_constant_per_s": {"rev-vdW-DF2": [3.6, 5.4, 6.7], "r²SCAN+rVV10": [4.1, 5.8, 7.0], "optB88-vdW": [3.4, 5.2, 6.5], "RPBE": [5.3, 6.8, 7.9], "range": [1.9, 1.6, 1.4], "range_without_RPBE": [0.7, 0.6, 0.5]}}}, "in_rev-vdW-DF2": {"apart": {"dmap*": "O to 1 Si; N to 1 Si", "CH3N(CH3)CH2C(CH3)O*": "C to 1 Si; O to 1 Si; N to 1 Si", "H*": "H to 1 Si"}, "along_the_path": {"before": {"eV_against_the_top_on_the_structures_mesh": -1.61, "parting_C5–H6_Å": 1.11, "bonded": "O to 1 Si; N to 1 Si"}, "top": {"eV_against_the_top_on_the_structures_mesh": 0.0, "parting_C5–H6_Å": 2.25, "bonded": "H to 1 Si; O to 1 Si; N to 1 Si"}, "after": {"eV_against_the_top_on_the_structures_mesh": -0.04, "parting_C5–H6_Å": 2.91, "bonded": "H to 1 Si; O to 1 Si; N to 1 Si"}}, "at_the_top": {"bonds_to_the_slab_Å": {"H6–Si(s)": [1.55], "O7–Si(s)": [1.74], "N11–Si(s)": [2.14]}, "own_bonds_Å": {"C1–C5": 1.49, "C5–O7": 1.33, "C5–C8": 1.5, "C8–N11": 1.51, "N11–C12": 1.49, "N11–C16": 1.48}, "bader_charge_e": -1.23, "bader_charges_e": {"C1": 0.03, "C5": 0.59, "O7": -1.32, "C8": 0.26, "N11": -1.05, "C12": 0.27, "C16": 0.28}, "work_function_eV": {"clean": 4.74, "with_it": 3.44}, "moment_of_the_cell_μB": 0.56, "largest_move_of_a_slab_atom_Å": 0.13, "wavenumbers_cm-1": "235i 81 89 107 148 156 168 193 221 256 276 288 312 355 407 417 454 481 577 644 754 841 882 930 963 991 1003 1073 1120 1142 1199 1209 1225 1324 1339 1352 1381 1388 1408 1414 1419 1424 1431 1440 1449 1760 2855 2863 2921 2926 2951 2978 3002 3009 3030 3043 3049", "structure_Å": "C1 0.00 0.00 3.61; H2 0.41 0.96 3.25; H3 -0.78 0.23 4.37; H4 0.80 -0.57 4.10; C5 -0.60 -0.76 2.47; H6 1.37 -0.40 1.46; O7 -1.35 -0.02 1.66; C8 -0.98 -2.20 2.65; H9 -1.95 -2.37 2.15; H10 -1.10 -2.37 3.74; N11 -0.09 -3.33 2.18; C12 -0.72 -4.59 2.66; H13 -0.11 -5.45 2.34; H14 -1.72 -4.68 2.22; H15 -0.79 -4.57 3.76; C16 1.28 -3.23 2.75; H17 1.87 -4.08 2.40; H18 1.75 -2.30 2.41; H19 1.22 -3.25 3.85; Si(s) 1.88 -0.25 0.01; Si(s) -1.86 -0.22 0.01; Si(s) 0.02 -3.50 0.05"}}, "run_times": ["a search for a fragment's poses with the learned potential PET-MAD (127 atoms): 1,721 s on 16 vCPUs (Intel Xeon).", "a search for a step's saddles with the learned potential PET-MAD (127 atoms): 1,906 s on 16 vCPUs (AMD EPYC).", "rev-vdW-DF2 search for a saddle and its ends in our DFT code, with the learned potential PET-MAD choosing the steps, 2 runs (127 atoms): 464 to 1,011 s each on 16 vCPUs (AMD EPYC).", "rev-vdW-DF2 relaxation of a slab in our DFT code (108 atoms): 33 s on 16 vCPUs (AMD EPYC).", "rev-vdW-DF2 single point on a slab in our DFT code, with a search for lower electronic states, 3 runs (108 to 127 atoms): 26 to 447 s each on 16 vCPUs (AMD EPYC).", "r²SCAN+rVV10 single point on a slab in our DFT code, with a search for lower electronic states (108 atoms): 154 s on 16 vCPUs (AMD EPYC).", "optB88-vdW single point on a slab in our DFT code, with a search for lower electronic states (108 atoms): 47 s on 16 vCPUs (AMD EPYC).", "RPBE single point on a slab in our DFT code, with a search for lower electronic states (108 atoms): 34 s on 16 vCPUs (AMD EPYC).", "searches for saddles and their ends with a learned potential, and not DFT (127 atoms): 30 s on one shared H100.", "r²SCAN+rVV10 single point on a slab in our DFT code, with a search for lower electronic states (127 atoms): 480 s on 32 vCPUs (Intel Xeon).", "optB88-vdW single point on a slab in our DFT code, with a search for lower electronic states (127 atoms): 470 s on 32 vCPUs (Intel Xeon).", "RPBE single point on a slab in our DFT code, with a search for lower electronic states (127 atoms): 848 s on 32 vCPUs (Intel Xeon).", "rev-vdW-DF2 force constants of an adsorbate by finite differences in our DFT code, 4 runs (127 atoms): 576 to 2,329 s each on 16 vCPUs (AMD EPYC, Intel Xeon)."]}